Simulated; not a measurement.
{"material": "amorphous Sb₄₇Ge₂₃Te₃₀", "nominal_atomic_percent": {"Ge": 23.0, "Sb": 47.0, "Te": 30.0}, "how_its_cells_were_made": "A learned potential (a NEP) cooled 6 melts of about 100 atoms (starting temperature 1200 K) at 0.7 K/ps, under 0.3 GPa, and another, PET-MAD, annealed them. VASP, in r²SCAN+rVV10 without spin, then relaxed each glass's atoms and volume at 0 K. The melts were cooled under a load, which was chosen to bring six trial glasses near their measured densities. So fast a quench leaves more disorder than a real glass has, and the composition may really crystallise or unmix.", "cells": 6, "density": {"method": "The volume that VASP's r²SCAN+rVV10 gave after the learned potential's quench.", "known_error": "It was about 4% under the measured density in 32 chalcogenide glasses and films.", "g_per_cm3": 5.83}, "thermal_conductivity": {"method": "Calculated by the harmonic theory of Allen and Feldman, in r²SCAN+rVV10 without spin, by our plane-wave PAW DFT code. That relaxed each cell's atoms again at its volume, to 0.003 eV/Å, and found its force constants by perturbation theory, at 300 eV and Γ. They were interpolated to 4×4×4 wavevectors. The long-ranged forces of the Born charges are left out in every cell, where the filled and empty levels at that k-point, which may be a defect's, lie within 0.5 eV, and the levels there are smeared by 0.05 eV. A mode's diffusivity sums its couplings to the others by the heat flux, and we gave that sum's delta function a Gaussian's standard deviation of 0.3 to 0.32 meV, which is four spacings of the lower half of the modes. The modes have Bose–Einstein statistics, and the structure is frozen at every temperature. Anharmonicity, the long free paths of sound waves, any electrons' heat and a film's interfaces are left out.", "known_error": "It usually reads low, and it failed its check on changes. For about 35 chalcogenide glasses and films at room temperature, it gave a median of about 0.75 of the measured value, and 0.6 to 1.15 for eight in ten. Most bulk selenides read about 0.7, as did Ge₂Sb₂Te₅, the best-measured film, while one laboratory's films and two Te-rich glasses mostly read high. It followed the changes among bulk Ge–Ga–Se glasses, but among like tellurides it did worse than assuming none. Other temperatures are unchecked, and many such glasses soften or crystallise below 600 K.", "numerical_tests": "In tests on about ten chalcogenide cells, another k-point moved the value at 300 K by up to 4%, and the recommended 500 eV by about 1% at most. Leaving out the Born charges' forces lowered it by 2 to 6%. VASP's force constants, with our own sum, gave 7% more in one cell. Twice the atoms moved GeSe₂'s by −1 ± 3%.", "cautions": ["Some of these results are doubtful; see the notes after them."], "at_300_k_w_per_m_k": 0.159, "its_standard_error_over_the_cells": 0.004, "by_cell_at_300_k_w_per_m_k": {"1": 0.172, "2": 0.152, "3": 0.15, "4": 0.162, "5": 0.166, "6": 0.153}, "thermal_diffusivity_at_300_k_mm2_per_s": 0.126, "by_temperature_w_per_m_k": {"100 K": 0.149, "150 K": 0.155, "200 K": 0.157, "250 K": 0.158, "300 K": 0.159, "400 K": 0.16, "500 K": 0.16, "600 K": 0.16}, "notes_on_the_results": {"cautions": ["In cell 1, some interpolated modes away from Γ are imaginary, and are left out."]}}, "minimum_thermal_conductivity": {"method": "Cahill and Pohl's formula, for comparison, with the speeds of sound from Voigt's averages of VASP's r²SCAN+rVV10 elastic constants. For those a learned potential proposed how the ions follow a strain.", "known_error": "It reads high. For about 35 chalcogenides, the value at 300 K was a median 1.3 times the measured one, and 1.1 to 2.1 for eight in ten. Such cells' Young's moduli average about 14% under the measured ones, so the speeds are probably a little low.", "longitudinal_and_transverse_speeds_km_per_s": [2.57, 1.42], "at_300_k_w_per_m_k": 0.29, "at_high_temperature_w_per_m_k": 0.3}, "thermodynamics": {"method": "Our harmonic sums over the same r²SCAN+rVV10 modes of our DFT code, at constant volume.", "known_error": "They weren't checked against measurements. They leave out anharmonicity, expansion, the glass transition and the configurational entropy.", "heat_capacity_j_per_g_k": {"100 K": 0.177, "150 K": 0.199, "200 K": 0.208, "250 K": 0.213, "300 K": 0.216, "400 K": 0.219, "500 K": 0.22, "600 K": 0.221}, "vibrational_entropy_at_300_k_j_per_k_and_mole_of_atoms": 46.4, "zero_point_energy_mev_per_atom": 20.3}, "vibrations": {"method": "Our sums over the same harmonic r²SCAN+rVV10 modes and Allen–Feldman diffusivities of our DFT code, with the cells pooled. A participation ratio is 1 where all atoms share a mode's energy equally.", "known_error": "They weren't checked against measurements. In four cells of various glasses, VASP's wavenumbers agreed within about 5 cm⁻¹ (root mean square). So small a cell describes the lowest band poorly, and overstates a localised mode's participation ratio.", "columns": ["per cent of the modes", "their mean diffusivity in mm²/s", "per cent of the conductivity at 300 K", "their mean participation ratio at Γ"], "by_wavenumber_per_cm": {"0 to 20": [2.3, 0.575, 10.9, 0.27], "20 to 40": [10.3, 0.302, 25.4, 0.45], "40 to 60": [15.3, 0.218, 27.1, 0.49], "60 to 80": [15.0, 0.16, 19.3, 0.48], "80 to 100": [8.8, 0.1, 7.1, 0.34], "100 to 120": [6.2, 0.05, 2.5, 0.21], "120 to 140": [7.7, 0.042, 2.6, 0.2], "140 to 160": [12.0, 0.037, 3.5, 0.23], "160 to 180": [7.0, 0.018, 1.0, 0.13], "180 to 200": [4.9, 0.01, 0.4, 0.07], "200 to 220": [5.0, 0.007, 0.3, 0.05], "220 to 240": [2.8, 0.005, 0.1, 0.05], "240 to 260": [1.4, 0.002, 0.0, 0.05], "260 to 280": [0.9, 0.001, 0.0, 0.03], "280 to 300": [0.2, 0.0, 0.0, 0.03]}}, "run_times": ["r²SCAN+rVV10 relaxation, perturbation theory and Allen–Feldman sums in our DFT code, 6 runs (99 to 101 atoms): 996 to 3,269 s each on 16 vCPUs (AMD EPYC)."]}